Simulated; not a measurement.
{"formula": "YAsSe4", "space_group": "P-1", "property": "effective masses", "method": {"name": "r²SCAN+rVV10 without spin–orbit coupling or phonons, as the bare bands' conductivity masses, averaged over each edge's carriers at 300 K", "program": "The DFT code and BoltzTraP2 26.3.1", "known_error": "In our tests against HSE06 with spin–orbit coupling, r²SCAN's mean masses were 8% off for the electrons of 12 semiconductors and 13% off for the holes of nine, which were mostly too light."}, "notes": ["A carrier's mass is the harmonic mean over directions.", "The distance to the next band is the least at one k-point, among the states within 0.1 eV of the edge.", "Coordinates of k are in the reciprocal axes of the conventional cell."], "caution": "The crystal's structure or ground state is in some doubt; see the notes after the results.", "structure": {"cell": {"a": 6.843, "b": 6.978, "c": 7.058, "alpha": 83.64, "beta": 88.18, "gamma": 80.56}, "sites": [["Y", "2i", 0.2062, 0.1982, 0.0683], ["As", "2i", 0.3092, 0.7707, 0.7927], ["Se", "2i", 0.0672, 0.0501, 0.7336], ["Se", "2i", 0.1104, 0.5332, 0.7601], ["Se", "2i", 0.412, 0.2591, 0.3959], ["Se", "2i", 0.4028, 0.772, 0.1101]], "relaxed_in": "r²SCAN+rVV10", "starting_structure": "a calculated one from the Alexandria database"}, "values": {"electron_mass_mₑ": 0.71, "electron_masses_by_direction_mₑ": {"at 13° from [110]": 0.46, "at 17° from [1−10]": 0.57, "at 16° from the normal to the ab plane": 3.2}, "electron_mass_within_layers_mₑ": 0.52, "electron_density_of_states_mass_mₑ": 1.3, "effective_density_of_conduction_states_at_300_K_per_cm3": 3.7e+19, "conduction_bottom_at": "near k = (0.05, 0.02, 0.22)", "distance_to_the_next_conduction_band_eV": 0.59, "hole_mass_mₑ": 1.5, "hole_masses_by_direction_mₑ": {"at 6° from b": 0.6, "at 10° from c": 3.8, "at 10° from the normal to the bc plane": 8.1}, "hole_mass_within_layers_mₑ": 1.1, "hole_density_of_states_mass_mₑ": 3.1, "effective_density_of_valence_states_at_300_K_per_cm3": 1.4e+20, "valence_top_at": "zone-boundary point k = (0.5, 0, 0)", "distance_to_the_next_valence_band_eV": 0.2}, "ground_state": {"method": "r²SCAN+rVV10", "program": "dft", "energy_above_hull_meV_per_atom": 97, "magnetic_order": "none"}, "notes_on_the_results": {"notes": ["The remaining notes are on the crystal's structure and ground state.", "At its size, the gap in r²SCAN+rVV10 is typically 20 to 40% too narrow, by our tests, and can be under half the real one."]}, "run_times": {"this_property": ["r²SCAN+rVV10 single point with band energies, 6 runs (12 atoms, 90 k-points): from 9 s (bands at 2 k-points) to 33 s (bands at 280 k-points) on 16 vCPUs (AMD EPYC), summing to 2.3 min.", "BoltzTraP2, band interpolation and Boltzmann transport (12 atoms, 5 bands, 577 irreducible k-points): 5 s on 4 vCPUs (AMD EPYC).", "Together these used 37 vCPU-minutes."]}}